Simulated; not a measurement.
{"formula": "Na7Co2O6", "space_group": "Cc", "property": "a calculation that gave no result", "of": {"calculation": "a slab", "settings": {"faces": 3, "most_electrons": 3000, "hybrid_electrons": 1650, "states": true, "thickness": 12, "hybrid": true}, "face": "(1 0 0)", "cut": "1 of 2"}, "method": {"name": "a slab, for the crystal as relaxed in r²SCAN+U (U = 2.3 eV on Co)", "program": "dft"}, "notes": ["The remaining notes are on the crystal's structure and ground state.", "In our tests on oxides, the gap in r²SCAN with a U missed measured ones by 0.5 eV on average, and was about as often too wide as too narrow.", "r²SCAN+U can choose the wrong magnetic order, or give one to a crystal that really has none.", "With a U, an order of the d orbitals can distort a crystal far more than it really does."], "caution": "Some of these results are doubtful; see the notes after them.", "structure": {"cell": {"a": 14.459, "b": 5.753, "c": 10.585, "beta": 105.13}, "sites": [["Na", "4a", 0, 0.0324, 0], ["Na", "4a", 0.0499, 0.4597, 0.3904], ["Na", "4a", 0.1027, 0.0993, 0.7853], ["Na", "4a", 0.205, 0.1276, 0.5387], ["Na", "4a", 0.2639, 0.4316, 0.943], ["Na", "4a", 0.3257, 0.1394, 0.3439], ["Na", "4a", 0.4369, 0.0944, 0.0955], ["Co", "4a", 0.143, 0.3868, 0.1564], ["Co", "4a", 0.3893, 0.3858, 0.7317], ["O", "4a", 0.09, 0.3178, 0.6037], ["O", "4a", 0.1438, 0.234, 0.9979], ["O", "4a", 0.1732, 0.264, 0.3207], ["O", "4a", 0.3649, 0.2704, 0.5702], ["O", "4a", 0.3855, 0.2264, 0.8747], ["O", "4a", 0.4376, 0.3318, 0.2693]], "relaxed_in": "r²SCAN+U (U = 2.3 eV on Co)", "starting_structure": "a measured one from the Crystallography Open Database"}, "ground_state": {"method": "r²SCAN+U", "program": "dft", "energy_above_hull_meV_per_atom": 5, "magnetic_order": "ferrimagnetic"}, "notes_on_the_results": {"notes": ["Those differ slightly, which adds to the error of any difference between the runs, and can by itself fail a check.", "The slab of (1 0 0) gave no values. A run needed more time or memory than it was given.", "The remaining notes are on the crystal's structure and ground state.", "The crystal's relaxation began in space group C2/c with 30 atoms in the primitive cell, and didn't keep that symmetry."]}, "run_times": {"this_calculation": ["The learned potential PET-OMat, first guess at the structure, which DFT may not use (30 atoms): 12 s on 4 vCPUs (Intel Xeon).", "The learned potential PET-OMat, screening and relaxations of candidate slabs, 4 runs: from 79 s (at most 96 atoms, 1 face) to 9.8 min (at most 200 atoms, 5 faces) on 16 vCPUs (AMD EPYC), summing to 23 min.", "r²SCAN+U single point, with its SCF unconverged, 6 runs (90 atoms, spin-polarised, cell with vacuum): from 17 min (8 k-points) to 89 min (12 k-points) on 16 vCPUs, summing to 4.7 h.", "r²SCAN+U single point, with its SCF unconverged (90 atoms, 60 k-points, spin-polarised, cell with vacuum): 2.4 h on 32 vCPUs (Intel Xeon).", "r²SCAN+U single point, 3 runs (90 atoms, spin-polarised, cell with vacuum): from 48 min (6 k-points) to 3.7 h (8 k-points) on 32 vCPUs (Intel Xeon), summing to 6.2 h.", "r²SCAN+U single point (90 atoms, 8 k-points, spin-polarised, cell with vacuum): 30 min on 16 vCPUs (Intel Xeon).", "r²SCAN+U single point, 7 runs (spin-polarised): from 10 s (30 atoms, 32 k-points) to 90 min (90 atoms, 42 k-points, cell with vacuum) on 16 vCPUs, summing to 1.9 h.", "r²SCAN+U single point, unfinished, 4 runs (90 atoms, spin-polarised, cell with vacuum): from 16 min (60 k-points) to 5.0 h (6 k-points) on 32 vCPUs (Intel Xeon), summing to 15 h.", "r²SCAN+U single point, out of memory (90 atoms, 8 k-points, spin-polarised, cell with vacuum): 4 s on 16 vCPUs (AMD EPYC).", "r²SCAN+U single point, out of memory (90 atoms, 60 k-points, spin-polarised, cell with vacuum): 23 s on 32 vCPUs (Intel Xeon).", "r²SCAN+U relaxation in a fixed cell, 2 runs (spin-polarised): 29 s (30 atoms, 30 k-points, 7 steps) and 2.5 min (60 atoms, 6 k-points, cell with vacuum, 11 steps) on 16 vCPUs (AMD EPYC).", "r²SCAN+U single point with band energies (30 atoms, 25 k-points, bands at 1 k-point, spin-polarised): 20 s on 16 vCPUs (Intel Xeon).", "HSE06 single point with band energies (30 atoms, 25 k-points, bands at 2 k-points, spin-polarised): 67 s on 16 vCPUs (AMD EPYC).", "Together these used 884 vCPU-hours."]}}